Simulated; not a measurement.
{"formula": "CsYMnSe3", "space_group": "Cmcm", "property": "effective masses", "method": {"name": "r²SCAN+rVV10 without spin–orbit coupling or phonons, as the bare bands' conductivity masses, averaged over each edge's carriers at 300 K", "program": "The DFT code and BoltzTraP2 26.3.1", "known_error": "We have no test on magnets or on bands as narrow as its holes', whose masses depend strongly on the functional, and whose real carriers often hop as small polarons."}, "notes": ["A carrier's mass is the harmonic mean over directions.", "The distance to the next band is the least at one k-point, among the states within 0.1 eV of the edge.", "The masses are averaged over magnetic domains.", "The moments are held in their order, which a real crystal may have lost at 300 K. Another order, even of nearly the same energy, can halve or double a heavy mass.", "The remaining notes are on the crystal's structure and ground state.", "Without a U, the gap in r²SCAN+rVV10 of a compound with moments on an open d shell can be several times too narrow.", "r²SCAN+rVV10 can choose the wrong magnetic order, or give one to a crystal that really has none."], "values": {"electron_mass_mₑ": 2.5, "electron_masses_by_direction_mₑ": {"along c": 1.5, "along a": 1.9, "along b": 21}, "electron_density_of_states_mass_mₑ": 4.0, "effective_density_of_conduction_states_at_300_K_per_cm3": 2e+20, "distance_to_the_next_conduction_band_of_its_spin_eV": 0.02, "hole_mass_mₑ": 3.9, "hole_masses_by_direction_mₑ": {"along b": 2.5, "along c": 4.8, "along a": 5.7}, "hole_density_of_states_mass_mₑ": 6.7, "effective_density_of_valence_states_at_300_K_per_cm3": 4.4e+20, "distance_to_the_next_valence_band_of_its_spin_eV": 0.0}, "structure": {"cell": {"a": 4.17, "b": 15.766, "c": 11.017}, "sites": [["Cs", "4c", 0, 0.2601, 0.25], ["Y", "4a", 0, 0, 0], ["Mn", "4c", 0, 0.5404, 0.25], ["Se", "4c", 0, 0.9468, 0.25], ["Se", "8f", 0, 0.3804, 0.5553]], "relaxed_in": "r²SCAN+rVV10", "starting_structure": "a calculated one from the Materials Project"}, "ground_state": {"method": "r²SCAN+rVV10", "program": "dft", "energy_above_hull_meV_per_atom": 0, "magnetic_order": "antiferromagnetic"}, "notes_on_the_results": {"notes": ["The magnetic cell is twice as large as the crystal's primitive cell. That folds the bands, so the next band can be the same one, brought from another wavevector."]}, "run_times": {"this_property": ["r²SCAN+rVV10 single point with band energies, 7 runs (24 atoms, 60 k-points, spin-polarised): from 66 s (bands at 28 k-points) to 3.9 min (bands at 254 k-points) on 16 vCPUs, summing to 17 min.", "BoltzTraP2, band interpolation and Boltzmann transport (24 atoms, 24 bands, 630 irreducible k-points): 22 s on 4 vCPUs (AMD EPYC).", "Together these used 4.4 vCPU-hours."]}}